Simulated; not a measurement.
{"formula": "Sc3Ru4Sn", "space_group": "R-3m", "property": "relaxed structure and formation energy", "method": {"name": "r²SCAN", "program": "dft", "known_error": "On alloys and other crystals with few anions or none in our tests, it missed measured formation enthalpies by 0.05 eV per atom and volumes by 1.5% on average. Its competing phases and elements may have used any of our builds. Put on one zero, their energies agreed within 0.13 meV per atom in nine of ten, but about one magnetic run in fifty ended in another state."}, "notes": ["A learned potential took the relaxation's first steps, and DFT finished it. No distortion of lower symmetry was looked for, except any that an order of spins or orbitals brings, so the crystal may be unstable against one.", "The values with spin–orbit coupling rest on a further run, with no atom moved. All the others leave it out.", "The hull is built from a list of measured and predicted phases of these elements, in the same method. Most of those were relaxed by a learned potential and then loosely by DFT, which in a few left the potential's cell as it was.", "In our tests the cohesive energies of 22 transition metals missed by 0.4 eV per atom on average, and a compound carries its elements' errors in proportion.", "The states at the Fermi level are averaged over about 0.1 eV.", "A label such as Sc1 counts that element's sites, in the structure's order.", "The formation energy is relative to hcp Sc (ferromagnetic in r²SCAN, unlike the real metal; the moments lower that metal by about 40 meV per Sc atom), hcp Ru and grey Sn.", "Our list of phases has no other structure of this formula, so none was compared.", "r²SCAN puts grey tin, the reference for Sn, about 0.1 eV per atom too far below white tin, the metal (against the real difference in Mehl et al., arXiv:2010.07168). So a metal's formation energy can be about 0.1 eV too high for each Sn atom, as our fit to measured intermetallics also finds, with a wide scatter. That changes its energy above the hull only where elemental Sn is a competing phase."], "structure": {"cell": {"a": 4.519, "c": 22.086}, "sites": [["Sc", "3a", 0, 0, 0], ["Sc", "6c", 0, 0, 0.2486], ["Ru", "6c", 0, 0, 0.1255], ["Ru", "6c", 0, 0, 0.3762], ["Sn", "3b", 0, 0, 0.5]], "relaxed_in": "r²SCAN", "before_relaxation": {"source": "a calculated one from the Alexandria database", "space_group": "R-3m", "cell": {"a": 4.547, "c": 22.187}, "sites": [["Sc", "3a", 0, 0, 0], ["Sc", "6c", 0, 0, 0.2488], ["Ru", "6c", 0, 0, 0.1254], ["Ru", "6c", 0, 0, 0.3758], ["Sn", "3b", 0, 0, 0.5]]}}, "values": {"formation_energy_eV_per_atom": -0.547, "energy_above_hull_meV_per_atom": 9, "cohesive_energy_eV_per_atom": 5.61, "band_gap_eV": 0.0, "states_at_fermi_level_per_eV_per_atom": 0.64, "unenhanced_sommerfeld_coefficient_mJ_per_K2_per_mol_of_atoms": 1.51, "density_g_per_cm3": 8.39, "volume_Å3_per_atom": 16.27, "magnetic_order": "none", "formation_energy_with_spin_orbit_eV_per_atom": -0.544, "band_gap_with_spin_orbit_eV": 0.0, "states_at_fermi_level_with_spin_orbit_per_eV_per_atom": 0.64, "dimensions_of_bonding": 3, "is_polar": false, "nearest_neighbours_Å": {"Sc–Ru": 2.72, "Ru–Sn": 2.73}, "neighbours": {"Sc1": "8 Ru (2 at 2.77 and 6 at 2.78 Å) and 6 Sc at 3.21 Å", "Sc2": "8 Ru at 2.72 to 2.82 Å, 3 Sn at 3.17 Å and 3 Sc at 3.21 Å", "Ru1": "5 Sc (1 at 2.72, 3 at 2.76 and 1 at 2.77 Å), 3 Sn at 2.76 Å and 6 Ru at 3.18 Å", "Ru2": "1 Sn at 2.73 Å, 7 Sc (3 at 2.77, 3 at 2.78 and 1 at 2.82 Å) and 6 Ru (3 at 3.18 and 3 at 3.22 Å)", "Sn": "8 Ru (2 at 2.73 and 6 at 2.76 Å) and 6 Sc at 3.17 Å"}, "lowest_mixture_of_other_formulas": [{"formula": "Sc2Ru3Sn", "space_group": "P-3m1", "share_of_atoms": 0.75, "formation_energy_eV_per_atom": -0.555, "structure_is_by_analogy": true}, {"formula": "ScRu", "space_group": "Pm-3m", "share_of_atoms": 0.25, "formation_energy_eV_per_atom": -0.559, "structure_is_from": "the Materials Project"}], "energy_above_that_mixture_meV_per_atom": 9}, "notes_on_the_results": {"notes": ["The relaxed crystal is itself among the listed phases, one from Alexandria.", "No lower state came from starting with parallel spins."]}, "run_times": {"relaxation_and_ground_state": ["The learned potential PET-MAD, first guess at the structure, which DFT may not use (8 atoms): 10 s on 4 vCPUs (Intel Xeon).", "r²SCAN single point, 5 runs (8 atoms): from 5 s (256 k-points, light settings) to 12 s (256 k-points, spin-polarised, light settings) on 4 vCPUs (AMD EPYC), summing to 44 s.", "r²SCAN relaxation (8 atoms, 256 k-points, 5 steps): 19 s on 4 vCPUs (AMD EPYC).", "r²SCAN relaxation (8 atoms, 864 k-points, 4 steps): 11 s on 16 vCPUs (AMD EPYC).", "r²SCAN single point with band energies (8 atoms, 392 k-points, bands at 180 k-points): 9 s on 16 vCPUs (AMD EPYC).", "r²SCAN single point with density of states (8 atoms, 196 k-points, 1,568-point k-mesh for the density of states): 18 s on 4 vCPUs (AMD EPYC).", "r²SCAN+SOC single point with density of states (8 atoms, 196 k-points, 1,568-point k-mesh for the density of states): 21 s on 16 vCPUs (AMD EPYC).", "Together these used 17 vCPU-minutes."]}}